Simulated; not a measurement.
{"formula": "GeSi7O16", "space_group": "P3_121", "property": "Bader charges", "method": {"name": "r²SCAN, with Bader's analysis of the density", "program": "our DFT code", "known_error": "In our tests on over 100 crystals, our DFT code's and VASP's mean charges of an element differed by 0.01 e in the median, and by about 0.3 e at most, in perchlorates, where our DFT code's match a calculation with all the electrons."}, "notes": ["Sites are numbered by element in the order of the structure's list, and are given only where an element's atoms differ by 0.05 e or more.", "A Bader charge is not an oxidation state: in a salt it's usually smaller, and in an alloy it also counts how the atoms share the space.", "Our own script averages the atoms' charges, and gives any maximum of the density on a bond between two like atoms of a non-metal or metalloid to those atoms.", "The remaining notes are on the crystal's structure and ground state.", "The gap in r²SCAN is typically 20 to 30% too narrow, by our tests."], "structure": {"cell": {"a": 9.863, "c": 10.869}, "sites": [["Ge", "3a", 0.2342, 0, "1/3"], ["Si", "3a", 0.7353, 0, "1/3"], ["Si", "3b", 0.236, 0, "5/6"], ["Si", "3b", 0.7286, 0, "5/6"], ["Si", "6c", 0.2319, 0.5015, 0.3364], ["Si", "6c", 0.2345, 0.501, 0.8372], ["O", "6c", 0.0569, 0.8515, 0.28], ["O", "6c", 0.0657, 0.3689, 0.7857], ["O", "6c", 0.0721, 0.3667, 0.2747], ["O", "6c", 0.0735, 0.8663, 0.7739], ["O", "6c", 0.1336, 0.7057, 0.6092], ["O", "6c", 0.1417, 0.7081, 0.1136], ["O", "6c", 0.2057, 0.6379, 0.3937], ["O", "6c", 0.2106, 0.6373, 0.8961]], "relaxed_in": "r²SCAN", "starting_structure": "an ordered model of a disordered alloy, made by putting other elements into a structure from the Materials Project or the Crystallography Open Database and relaxing it with the learned potential PET-OMat"}, "values": {"mean_charges_e": {"Ge": 2.61, "Si": 3.36, "O": -1.63}, "charges_of_unlike_sites_e": {"O1": -1.49, "O2": -1.49, "O3": -1.68, "O4": -1.68, "O5": -1.68, "O6": -1.68, "O7": -1.68, "O8": -1.68}, "mean_basin_volumes_Å3": {"Ge": 7.5, "Si": 2.7, "O": 17.4}}, "ground_state": {"method": "r²SCAN", "program": "our DFT code", "energy_above_hull_meV_per_atom": 13, "magnetic_order": "none"}, "run_times": {"this_property": ["Our DFT code, r²SCAN single point with Bader charges (72 atoms, 4×4×4 k-mesh): 46 s on 16 vCPUs (AMD EPYC)."]}}